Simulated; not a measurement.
{"subject": "Segregation of Ta to the coincidence interface of Rh(111) with Si-terminated 3C-SiC(111)", "series": ["Guests at the coincidence interface of Rh(111) with Si-terminated 3C-SiC(111), in which the guest changes", "Ta at the interfaces of Rh (fcc), in which the other material or the faces that meet changes"], "method": "Plane-wave PAW r²SCAN, at a cutoff of 450 eV, with no spin–orbit coupling, zero-point energy or entropy. The periodic cell has 156 sites and one guest for every 0.75 nm² of the interface, 9.3 Å from its images. Its size is fixed, and its second interface, whose atoms are held, is 15.2 Å away across the Rh. The learned potential PET-MAD proposed forms at the interface from 19 starts. r²SCAN relaxed 4 of those forms, mostly the likeliest to be lowest. The perfect crystal, in a cell of 108 sites, was searched likewise. The starts had the guest both on sites and in holes, and an atom that it replaces goes to the perfect crystal. A guest beside a vacancy wasn't tried, and a large one may lie lower there. Nor was it tried on the sites of the SiC or inside that, where it may lie lower. Relaxations ran to 0.015 eV/Å, looser than the program's default, on 6 k-points with a Gaussian smearing of 0.25 eV. Each energy is a single point on 33 k-points, at a smearing of 0.15 eV, with a search for lower electronic states, extrapolated to no smearing. In those the program solves a few k-points and interpolates to the rest, which isn't its default, and the search's trials take a coarser mesh. The other cells' meshes are about as dense. The other methods are such single points on r²SCAN's lowest structures, scaled to their own volume of Rh: PBEsol (390 eV, lengths × 0.9943) and RPBE (390 eV, lengths × 1.0142). Neighbours are an element's atoms up to 1.25 times as far as its nearest. A segregation energy is a form's energy less that of the guest's lowest form in the perfect crystal, so a negative one means that the interface binds it. Whether the guest would dissolve or precipitate isn't tested.", "known_errors": "In our tests on 6 cases at interfaces, twice the area moved the lowest segregation energy by 0.04 eV on average (8% of the mean size, and at most 0.11 eV), and the change in the work of separation by 0.07 eV on average (8% of the mean size, and at most 0.18 eV). Harder searches on other potentials found a form over 0.05 eV lower, in the bulk or at the interface, in none of 20 random cases, and on the faces in 4 of 20. None of those tests had a compound wire or SiO2. ", "lab_check": "Too few measurements could be compared to pass or fail our segregation energies at interfaces. Against the only one, a loosely measured enthalpy at Al's interface with Al₂O₃, r²SCAN bound the guest too weakly, by 57% of the measured size.", "clean_interface": {"method": "r²SCAN", "surface_cells_of_wire_and_partner": [4, 3], "angle_between_their_shortest_lattice_vectors_deg": 30.0, "wire_strain_percent": 0, "partner_principal_strains_percent": [0.7, 0.7], "wire_thickness_A": 15.2, "partner_thickness_A": 10.2, "wire_atoms_in_a_full_layer": 12, "wire_atoms_added_at_the_interface": 0, "wires_outer_layers": [{"atoms": 12, "spacing_from_the_partners_first_layer_A": 2.18}], "pairs_across_the_interface": {"Rh-C": {"shortest_A": 2.6, "within_2.62_A": {"pairs_per_nm2": 4.0, "mean_A": 2.6}}, "Rh-Si": {"shortest_A": 2.37, "within_3.04_A": {"pairs_per_nm2": 24.0, "mean_A": 2.56}}}, "work_of_separation_J_m2": 4.39, "work_of_parting_one_layer_within_the_wire_J_m2": 3.78, "found_by": "learned potentials' searches over translations and the number of the wire's atoms, with the lowest forms relaxed in r²SCAN. The orientation and termination were chosen, and the interface was kept sharp."}, "in_the_perfect_crystal": [{"form": "in place of Rh", "r²SCAN": {"site_without_the_guest": {"neighbours": "12 Rh at a mean 2.69 Å", "Voronoi_volume_A3": 13.7}, "guest_to_neighbours_A": {"Rh": [2.69, 2.69, 2.69, 2.69, 2.69, 2.69, 2.69, 2.69, 2.69, 2.69, 2.69, 2.69]}, "guest_Voronoi_volume_A3": 13.7, "largest_move_of_the_host_A": 0.03, "guest_Bader_charge_e": 1.62, "guest_Hirshfeld_moment_muB": 0.0}, "PBEsol": {"guest_Hirshfeld_moment_muB": 0.0}, "RPBE": {"guest_Hirshfeld_moment_muB": 0.0}}], "at_the_interface": [{"form": "in place of Rh, 3.3 Å from the plane", "such_places_per_nm2": 11.99, "r²SCAN": {"site_without_the_guest": {"neighbours": "12 Rh at a mean 2.69 Å", "Voronoi_volume_A3": 13.8}, "guest_to_neighbours_A": {"Rh": [2.64, 2.65, 2.66, 2.67, 2.69, 2.7, 2.7, 2.71, 2.71, 2.71, 2.74, 2.74]}, "guest_Voronoi_volume_A3": 13.8, "largest_move_of_the_host_A": 0.05, "guest_Bader_charge_e": 1.62, "guest_Hirshfeld_moment_muB": 0.0, "segregation_energy_eV": -0.11}, "PBEsol": {"guest_Hirshfeld_moment_muB": 0.0}, "RPBE": {"guest_Hirshfeld_moment_muB": 0.0}}, {"form": "in place of Rh, 3.3 Å from the plane (the tightest site)", "such_places_per_nm2": 4.0, "r²SCAN": {"site_without_the_guest": {"neighbours": "12 Rh at a mean 2.68 Å", "Voronoi_volume_A3": 13.6}, "guest_to_neighbours_A": {"Rh": [2.66, 2.66, 2.66, 2.68, 2.68, 2.68, 2.69, 2.69, 2.69, 2.74, 2.74, 2.74]}, "guest_Voronoi_volume_A3": 13.8, "largest_move_of_the_host_A": 0.07, "guest_Bader_charge_e": 1.62, "guest_Hirshfeld_moment_muB": 0.0, "segregation_energy_eV": -0.05}}, {"form": "in place of Rh, 1.0 Å from the plane", "such_places_per_nm2": 4.0, "r²SCAN": {"site_without_the_guest": {"neighbours": "1 C at a mean 2.60 Å, 9 Rh at a mean 2.72 Å and 3 Si at a mean 2.76 Å", "Voronoi_volume_A3": 14.1}, "guest_to_neighbours_A": {"C": [2.61], "Rh": [2.65, 2.66, 2.66, 2.71, 2.71, 2.71, 2.72, 2.72, 2.72], "Si": [2.86, 2.86, 2.87]}, "guest_Voronoi_volume_A3": 14.1, "largest_move_of_the_host_A": 0.1, "guest_Bader_charge_e": 1.61, "guest_Hirshfeld_moment_muB": 0.0, "segregation_energy_eV": 0.12}}, {"form": "in place of Rh, 1.1 Å from the plane (the roomiest site)", "such_places_per_nm2": 11.99, "r²SCAN": {"site_without_the_guest": {"neighbours": "1 Si at a mean 2.37 Å and 9 Rh at a mean 2.68 Å", "Voronoi_volume_A3": 14.1}, "guest_to_neighbours_A": {"Rh": [2.55, 2.56, 2.56, 2.64, 2.66, 2.66, 2.68, 2.73, 2.77], "Si": [2.74, 3.29, 3.31], "C": [3.42, 3.44, 3.9, 4.15]}, "guest_Voronoi_volume_A3": 14.4, "largest_move_of_the_host_A": 0.34, "guest_Bader_charge_e": 1.51, "guest_Hirshfeld_moment_muB": 0.0, "segregation_energy_eV": 1.29}}], "lowest_form": {"segregation_energy_eV": {"r²SCAN": -0.11, "PBEsol": -0.13, "RPBE": -0.12}, "agreement": "The methods agree on the sign. In r²SCAN, PBEsol and RPBE the interface binds the guest. They span 0.02 eV, or 15% of the largest."}, "cohesion": {"method": "The cell is parted between its two materials by 13 Å of vacuum, with a dipole correction, and relaxed. The change in the work of separation is the guest's energy on the faces less that in its lowest form at the interface (Rice and Wang's measure), so a positive one strengthens it and a negative one embrittles it. This is ideal brittle parting, with no plasticity, and it matters only as far as the guest gathers there. r²SCAN relaxed 2 of the potential's forms on the faces. The two materials stay joined at the cell's second interface.", "lab_check": "This sort missed its lab check, of the sign of a guest's effect on adhesion. With the guest in the lowest form that counted on either face, r²SCAN (in some cases r²SCAN+rVV10) had the right sign in 12 of 13 cases where it lowers a measured adhesion, and in 6 of 11 where it raises one (3 of 11 before we found values on oxides' faces unsound, and stopped counting them). With the guest kept on the wire's face those were 9 of 13 and 9 of 11. Most of the measurements are loose, and a bare face can be far more reactive than a real one.", "doubts": ["Some of these results are doubtful; see the notes after them."], "with_the_guest_on_the_face_of_the_wire": {"form": "in place of Rh, 2.1 Å beneath the outermost plane of the face of Rh", "r²SCAN": {"site_without_the_guest": {"neighbours": "12 Rh at a mean 2.68 Å", "Voronoi_volume_A3": 13.5}, "guest_to_neighbours_A": {"Rh": [2.62, 2.62, 2.62, 2.67, 2.67, 2.68, 2.68, 2.68, 2.68, 2.74, 2.75, 2.75]}, "guest_Voronoi_volume_A3": 13.6, "largest_move_of_the_host_A": 0.06, "guest_Bader_charge_e": 1.66, "guest_Hirshfeld_moment_muB": 0.02, "change_in_work_function_eV": -0.06, "segregation_energy_eV": -0.42}, "PBEsol": {"guest_Hirshfeld_moment_muB": 0.0}, "RPBE": {"guest_Hirshfeld_moment_muB": 0.0}, "change_in_work_of_separation_eV_per_guest": {"r²SCAN": -0.31, "PBEsol": -0.28, "RPBE": -0.27}, "at_this_coverage": {"r²SCAN": {"J_m2": -0.07, "percent_of_the_clean_work": -1.5}}, "agreement": "The methods agree on the sign. In r²SCAN, PBEsol and RPBE it lowers the work of separation of the interface. They span 0.04 eV, or 13% of the largest."}, "with_the_guest_on_the_face_of_the_other_material": {"form": "added, 1.7 Å beyond the outermost plane of the face of SiC", "r²SCAN": {"guest_to_neighbours_A": {"C": [2.39], "Si": [2.48, 2.48, 2.49]}, "largest_move_of_the_host_A": 0.06, "guest_Bader_charge_e": 0.63, "guest_Hirshfeld_moment_muB": 1.49, "change_in_work_function_eV": -1.27, "segregation_energy_eV": 3.69}, "PBEsol": {"guest_Hirshfeld_moment_muB": 1.2}, "RPBE": {"guest_Hirshfeld_moment_muB": 1.42}, "change_in_work_of_separation_eV_per_guest": {"r²SCAN": 3.8, "PBEsol": 3.62}, "at_this_coverage": {"r²SCAN": {"J_m2": 0.81, "percent_of_the_clean_work": 18.5}}}, "notes_on_the_results": {"doubts": ["In r²SCAN, PBEsol and RPBE, on the faces, the cell without the guest is magnetic, and the guest can change its moments.", "The clean Rh parts more easily within itself, so this isn't where the joint would break, and its own atoms may also gain by staying on the other face."]}}, "structure": {"about": "The lowest form at the interface, relaxed in r²SCAN, in Å, from the guest outwards. The interface is normal to z.", "cell": [[8.062, 4.654, 0.0], [-8.062, 4.654, 0.0], [0.0, 0.0, 25.422]], "atoms": "Ta 0.00 0.00 0.00; Rh -0.02 1.54 2.15; Rh 2.65 -0.03 -0.06; Rh 1.31 -2.32 -0.07; Rh 1.31 2.32 -0.09; Rh -1.41 -0.82 2.14; Rh -1.38 2.32 -0.06; Rh -1.37 -2.33 -0.10; Rh -2.71 -0.03 -0.05; Rh 1.31 0.76 -2.25; Rh 1.30 -0.78 2.24; Rh -1.37 0.76 -2.24; Rh -0.03 -1.55 -2.26; Rh 2.65 1.56 2.11; Rh -0.03 -3.09 2.11; Rh -2.70 1.55 2.12; Rh 2.65 -1.57 -2.25; Rh -0.04 3.09 -2.25; Rh -2.72 -1.57 -2.25; Si 0.40 0.80 4.34; Rh 3.98 -0.80 2.12; Rh 1.29 3.88 2.11; Rh 3.99 2.33 -0.05; Rh -0.03 4.63 -0.06; Rh 4.00 -2.34 -0.09; Rh 4.00 0.77 -2.23; Rh 2.66 3.10 -2.25; Rh 1.32 -3.89 -2.23; Rh -4.05 0.77 -2.25; Rh 1.32 -0.79 -4.44; Rh -0.03 1.54 -4.44; Rh -1.37 -0.78 -4.45; Rh -4.07 -0.79 2.31; Si -2.22 -0.77 4.36; Si 0.40 -2.38 4.33; C 1.33 -0.79 4.90; C -1.37 0.77 5.04; Rh 5.37 -0.01 -0.05; Rh -5.38 -0.01 -0.05; Si -2.29 2.27 4.33; Si 3.17 -0.79 4.34; Rh 2.67 1.55 -4.47; Rh -0.03 -3.13 -4.47; Rh -2.73 1.55 -4.47; C 1.32 2.32 5.03; C -1.37 -2.33 5.02; Si 3.08 2.27 4.33; Si 0.48 3.87 4.33; Rh 5.34 1.52 2.11; Rh -5.39 1.53 2.11; Rh 5.34 -1.55 -2.25; Rh 4.00 -0.78 -4.44; Rh 1.32 3.86 -4.44; Rh 2.65 -3.11 -4.44; Rh -4.06 -0.78 -4.44; C -4.06 -0.78 4.88; C 4.01 0.77 5.03; C 1.32 -3.89 5.03; Rh -0.03 -0.01 -6.65; Si -4.98 0.82 4.33; C 4.01 -2.34 5.03; Si 1.32 -0.79 6.85; Si -1.37 0.77 6.90; Rh 6.68 -0.78 2.25; Rh 6.70 0.76 -2.26; Rh 5.35 1.54 -4.44; Rh 1.32 2.31 -6.62; Rh -1.37 -2.34 -6.63; Rh 2.66 -0.01 -6.65; Rh 1.32 -2.34 -6.65; Rh -1.37 2.32 -6.65; Rh -2.71 -0.01 -6.65; Si 5.77 0.82 4.33; Si 1.32 2.32 6.89; Si -1.37 -2.33 6.89; C -0.46 -0.78 7.50; C 2.21 0.76 7.50; C -0.48 2.33 7.50; Si -4.06 -0.78 6.85; Si 4.01 0.77 6.89; Si 1.32 -3.89 6.89; Rh 6.69 -0.79 -4.44; Rh 4.00 -2.34 -6.62; Rh 4.01 2.32 -6.65; C 2.21 -2.33 7.50; C -3.17 0.75 7.50; Si 4.01 -2.34 6.90; C 6.69 -0.78 4.88; C -0.48 -3.90 7.49; C -3.17 -2.33 7.49; Rh 5.35 -0.01 -6.65; Rh -5.40 -0.01 -6.65; Rh 1.31 0.78 -8.82; Rh -0.04 -1.57 -8.82; C 4.91 -0.78 7.49; Rh -1.37 0.77 -8.88; Rh -0.01 3.09 -8.81; Rh 2.68 -1.57 -8.81; Rh -2.70 -1.57 -8.81; Si -0.46 -0.79 9.39; C -5.84 -0.78 7.49; Si 6.69 -0.78 6.84; Si 2.21 0.76 9.39; Si -0.48 2.33 9.39; Rh 2.65 3.08 -8.82; Rh -4.06 0.78 -8.82; Rh 4.00 0.77 -8.88; Rh 1.32 -3.89 -8.88; Si 2.21 -2.33 9.39; Si -3.16 0.76 9.39; C 0.42 0.78 10.00; Si -0.48 -3.90 9.39; Si -3.16 -2.33 9.39; C -2.25 -0.79 10.00; C 0.42 -2.35 10.00; Rh 5.34 -1.57 -8.82; Rh 8.04 -0.01 -6.65; C 3.12 -0.79 10.00; C -2.27 2.31 10.00; Si 4.91 -0.79 9.39; C 3.10 2.31 10.00; C 0.44 3.87 10.00; Rh 1.32 -0.79 -10.96; Si -5.84 -0.79 9.39; Rh 6.69 0.78 -8.82; Rh -0.03 1.53 -11.03; Rh -1.38 -0.78 -11.03; C -4.96 0.78 10.00; Rh 2.68 1.54 -11.03; Rh -2.70 1.54 -11.03; Rh -0.01 -3.11 -11.03; C 5.79 0.78 10.00; Rh -4.06 -0.79 -10.96; Rh 4.00 -0.78 -11.03; Rh 1.31 3.88 -11.03; Si 0.43 0.76 11.91; Si 0.42 -2.33 11.91; Si -2.27 -0.79 11.91; Si 3.11 -0.79 11.91; Si -2.26 2.32 11.91; Rh 5.34 1.53 -11.03; Rh -5.41 1.53 -11.03; C 1.32 -0.79 12.40; Si 3.11 2.32 11.91; Si 0.42 3.87 11.91; C -1.37 0.76 12.53; C 1.32 2.32 12.55; C -1.37 -2.34 12.55; Rh 6.69 -0.79 -10.96; Si -4.95 0.76 11.91; C -4.06 -0.79 12.40; C 4.01 0.76 12.53; C 1.32 -3.89 12.53; Si 5.80 0.76 11.91; C 4.01 -2.34 12.55; C 6.69 -0.79 12.40"}, "run_times": ["relaxations with the learned potential PET-MAD, which propose the guest's sites, 3 runs (108 to 156 atoms): 176 to 265 s each on 16 vCPUs (AMD EPYC, Intel Xeon).", "r²SCAN relaxation, 10 runs (108 to 156 atoms): 100 to 1,487 s each on 8 vCPUs (AMD EPYC, Intel Xeon).", "r²SCAN single point, with a search for lower electronic states, in the DFT code, 2 runs (108 to 156 atoms): 33 to 193 s each on one H200.", "r²SCAN single point, with a search for lower electronic states, in the DFT code, 3 runs (108 to 157 atoms): 37 to 73 s each on one H100.", "PBEsol stresses of the perfect crystal, for its lattice, in the DFT code (1 atoms): 6 s on 16 vCPUs (AMD EPYC).", "PBEsol single point, with a search for lower electronic states, in the DFT code, 2 runs (108 to 156 atoms): 96 to 357 s each on 16 vCPUs (AMD EPYC).", "PBEsol single point, with a search for lower electronic states, in the DFT code, 3 runs (108 to 156 atoms): 22 to 37 s each on one H200.", "RPBE stresses of the perfect crystal, for its lattice, in the DFT code (1 atoms): 5 s on 16 vCPUs (AMD EPYC).", "RPBE single point, with a search for lower electronic states, in the DFT code, 2 runs (108 to 156 atoms): 202 to 1,272 s each on 16 vCPUs (AMD EPYC, Intel Xeon).", "RPBE single point, with a search for lower electronic states, in the DFT code, 3 runs (108 to 156 atoms): 19 to 42 s each on one H200.", "r²SCAN single point, with a search for lower electronic states, in the DFT code, 5 runs (156 atoms): 692 to 1,116 s each on 16 vCPUs (AMD EPYC, Intel Xeon).", "r²SCAN relaxation (156 atoms): 37 s on one H200.", "r²SCAN relaxation, in which at least one calculation stopped for want of memory: 1,087 s on 16 vCPUs (AMD EPYC).", "r²SCAN relaxation, 2 runs (156 atoms): 37 to 44 s each on one H100.", "r²SCAN relaxation (157 atoms): 999 s on 16 vCPUs (AMD EPYC).", "PBEsol single point, with a search for lower electronic states, in the DFT code, 2 runs (156 to 157 atoms): 51 to 79 s each on one H100.", "RPBE single point, with a search for lower electronic states, in the DFT code, 2 runs (156 to 157 atoms): 64 to 75 s each on one H100."]}